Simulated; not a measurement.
{"formula": "SrMg2Si", "space_group": "P4/nmm", "property": "relaxed structure and formation energy", "method": {"name": "r²SCAN", "program": "dft", "known_error": "On alloys and other crystals with few anions or none in our tests, it missed measured formation enthalpies by 0.05 eV per atom and volumes by 1.5% on average. Its competing phases and elements may have used any of our builds. Put on one zero, their energies agreed within 0.13 meV per atom in nine of ten, but about one magnetic run in fifty ended in another state."}, "notes": ["A learned potential took the relaxation's first steps, and DFT finished it. No distortion of lower symmetry was looked for, except any that an order of spins or orbitals brings, so the crystal may be unstable against one.", "The hull is built from a list of measured and predicted phases of these elements, in the same method. Most of those were relaxed by a learned potential and then loosely by DFT, which in a few left the potential's cell as it was.", "The states at the Fermi level are averaged over about 0.1 eV.", "A label such as Mg1 counts that element's sites, in the structure's order.", "The formation energy is relative to fcc Sr (ferromagnetic in r²SCAN, unlike the real metal; the moments lower that metal by about 8 meV per Sr atom), hcp Mg and diamond Si.", "Our list of phases has no other structure of this formula, so none was compared."], "caution": "Some of these results are doubtful; see the notes after them.", "values": {"formation_energy_eV_per_atom": -0.286, "energy_above_hull_meV_per_atom": 72, "cohesive_energy_eV_per_atom": 2.76, "band_gap_eV": 0.0, "states_at_fermi_level_per_eV_per_atom": 0.14, "unenhanced_sommerfeld_coefficient_mJ_per_K2_per_mol_of_atoms": 0.34, "density_g_per_cm3": 2.62, "volume_Å3_per_atom": 26.01, "magnetic_order": "none", "dimensions_of_bonding": 3, "is_polar": false, "nearest_neighbours_Å": {"Mg–Si": 2.77, "Sr–Si": 3.3}, "neighbours": {"Sr": "4 Si at 3.30 Å and 9 Mg (1 at 3.40, 4 at 3.45 and 4 at 3.64 Å)", "Mg1": "4 Si at 2.77 Å, 4 Mg at 3.14 Å and 4 Sr at 3.45 Å", "Mg2": "1 Si at 2.84 Å, 5 Sr (1 at 3.40 and 4 at 3.64 Å) and 4 Mg at 3.51 Å", "Si": "5 Mg (4 at 2.77 and 1 at 2.84 Å) and 4 Sr at 3.30 Å"}, "lowest_mixture_of_other_formulas": [{"formula": "SrMgSi", "space_group": "P4/nmm", "share_of_atoms": 0.75, "formation_energy_eV_per_atom": -0.477, "structure_is_by_analogy": true}, {"formula": "Mg", "share_of_atoms": 0.25}], "energy_above_that_mixture_meV_per_atom": 72}, "structure": {"origin_choice": 2, "cell": {"a": 4.447, "c": 10.523}, "sites": [["Sr", "2c", 0.25, 0.25, 0.2513], ["Mg", "2a", 0.75, 0.25, 0], ["Mg", "2c", 0.25, 0.25, 0.5741], ["Si", "2c", 0.25, 0.25, 0.8437]], "relaxed_in": "r²SCAN", "before_relaxation": {"source": "a calculated one from the Alexandria database", "space_group": "P4/nmm", "origin_choice": 2, "cell": {"a": 4.449, "c": 10.579}, "sites": [["Sr", "2c", 0.25, 0.25, 0.2512], ["Mg", "2a", 0.75, 0.25, 0], ["Mg", "2c", 0.25, 0.25, 0.5732], ["Si", "2c", 0.25, 0.25, 0.8426]]}}, "notes_on_the_results": {"notes": ["In a separate calculation of its elastic constants at 0 K, a strain lowered the structure's energy, so it came out mechanically unstable. These values are for it undistorted.", "No moments survive from a start with parallel spins.", "Its electrons could fill whole bands, but these overlap the next by at least 1.51 eV."]}, "run_times": {"relaxation_and_ground_state": ["The learned potential PET-MAD, first guess at the structure, which DFT may not use (8 atoms): 9 s on 4 vCPUs (Intel Xeon).", "r²SCAN single point, 4 runs (8 atoms): from 6 s (192 k-points, light settings) to 12 s (192 k-points, spin-polarised, light settings) on 4 vCPUs (AMD EPYC), summing to 39 s.", "r²SCAN relaxation (8 atoms, 196 k-points, 4 steps): 14 s on 4 vCPUs (AMD EPYC).", "r²SCAN single point with band energies (8 atoms, 256 k-points, bands at 121 k-points): 7 s on 16 vCPUs (AMD EPYC).", "Together these used 6.0 vCPU-minutes."]}}